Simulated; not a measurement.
{"formula": "Na2Ge2S5", "space_group": "Cmcm", "property": "elastic stiffness", "method": {"name": "r²SCAN, from the stresses under strains of about 1% with the atoms relaxed, at 0 K", "program": "dft", "known_error": "In our tests of r²SCAN on semiconductors and insulators without moments, the bulk modulus was typically 6% from the measured one (167 crystals), and the shear modulus 4%, mostly too high (57)."}, "notes": ["The constants are the independent ones, in Voigt's notation, with x along a and y in the plane of a and b.", "The first three moduli are a polycrystal's, as Hill's means of Reuss's and Voigt's bounds, and they give the sound speeds and the Debye temperature. The hydrostatic bulk modulus is a single crystal's, in the limit of zero pressure. The minimum conductivity is Cahill's estimate of what vibrations alone would carry in the same solid fully disordered, at high temperature, and isn't the crystal's.", "An elastically stable crystal can still have unstable vibrations.", "The remaining notes are on the crystal's structure and ground state.", "A real form can lie above another if it is made at high pressure or temperature. DFT can also misrank two forms, as r²SCAN puts rutile above anatase, and hcp Co above bcc.", "The gap in r²SCAN is typically 20 to 30% too narrow, by our tests."], "caution": "The crystal's structure or ground state is in some doubt; see the notes after the results.", "values": {"bulk_modulus_GPa": 20.2, "shear_modulus_GPa": 7.3, "young_modulus_GPa": 19.5, "poisson_ratio": 0.34, "elastically_stable": true, "elastic_constants_GPa": {"C11": 34.6, "C12": 18.7, "C13": 10.7, "C22": 29.4, "C23": 9.0, "C33": 41.5, "C44": 5.5, "C55": 3.3, "C66": 10.7}, "density_g_per_cm3": 2.65, "hydrostatic_bulk_modulus_GPa": 20.1, "bulk_modulus_bounds_GPa": [20.1, 20.3], "shear_modulus_bounds_GPa": [6.2, 8.4], "universal_anisotropy_index": 1.7, "bulk_over_shear_modulus": 2.76, "young_moduli_along_x_y_z_GPa": [22.1, 19.0, 37.7], "linear_compressibilities_along_x_y_z_per_TPa": [12.5, 21.1, 16.3], "longitudinal_sound_speed_km_per_s": 3.36, "transverse_sound_speed_km_per_s": 1.66, "mean_sound_speed_km_per_s": 1.86, "debye_temperature_K": 191, "minimum_lattice_thermal_conductivity_W_per_m_K": 0.44}, "measured": ["Measured on Na2Ge2S5 (orthorhombic): density 2.71 g/cm³ (calculated from lattice parameters, X-ray).", "Measured on Na2Ge2S5 (orthorhombic): density 2.69 g/cm³."], "structure": {"cell": {"a": 12.898, "b": 12.924, "c": 10.589}, "sites": [["Na", "8e", 0.1486, 0, 0], ["Na", "8g", 0.1635, 0.2524, 0.25], ["Ge", "8f", 0, 0.2554, 0.5807], ["Ge", "8g", 0.1384, 0.546, 0.25], ["S", "4c", 0, 0.4436, 0.25], ["S", "4c", 0, 0.8462, 0.25], ["S", "8f", 0, 0.1571, 0.0829], ["S", "8g", 0.2255, 0.9522, 0.25], ["S", "16h", 0.1446, 0.3524, 0.5779]], "relaxed_in": "r²SCAN", "starting_structure": "a measured one from the Crystallography Open Database"}, "ground_state": {"method": "r²SCAN", "program": "dft", "energy_above_hull_meV_per_atom": 7, "magnetic_order": "none"}, "notes_on_the_results": {"notes": ["The remaining notes are on the crystal's structure and ground state.", "The crystal lies 7 meV per atom above another structure of this formula, one built by analogy with a form of Na₂Ge₂Se₅, in space group Pna2_1."]}, "run_times": {"this_property": ["r²SCAN relaxation in a fixed cell for the elastic constants, 7 runs (36 atoms, 32 k-points): from 19 s (3 steps) to 91 s (8 steps) on 16 vCPUs, summing to 5.7 min."]}}